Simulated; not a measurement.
{"formula": "Co3InB", "space_group": "Pm-3m", "property": "magnetic moments under pressure", "method": {"name": "r²SCAN, from cells of slightly less and more volume with the shape and atoms relaxed, at 0 K", "program": "dft", "known_error": "In our tests of r²SCAN on three strongly magnetic metals, the net moment's fall with pressure was within 12% of the measured one in two of them, but three times too small in YFe₂, and in 29 crystals whose d ln m/d ln V was 1 or more, another meta-GGA found no magnetic order in half, and typically differed by a factor of two in the rest."}, "notes": ["The remaining notes are on the crystal's structure and ground state.", "r²SCAN puts the magnetic metals Cr, Fe and Co too low in energy beside many of their compounds, so one that has been made can seem unstable, most of all where that element is among its competing phases.", "r²SCAN can give a metal moments that are too large, or that the real one lacks, and can choose the wrong order."], "caution": "The crystal's structure or ground state is in some doubt; see the notes after the results.", "structure": {"cell": {"a": 3.864}, "sites": [["Co", "3c", 0, 0.5, 0.5], ["In", "1a", 0, 0, 0], ["B", "1b", 0.5, 0.5, 0.5]], "relaxed_in": "r²SCAN", "starting_structure": "a calculated one from the Alexandria database"}, "values": {"log_moment_slope_with_log_volume": 1.82, "hydrostatic_bulk_modulus_GPa": 181}, "ground_state": {"method": "r²SCAN", "program": "dft", "energy_above_hull_meV_per_atom": 149, "magnetic_order": "antiferromagnetic", "kind_of_order_is_decided_in_this_method": false}, "notes_on_the_results": {"notes": ["With 2% less and more volume (steps of 0.02 in ln V), and the shape and atoms relaxed, in the same magnetic order, the pressure changes by +3.80 and −3.45 GPa, which is a bulk modulus of 181 GPa.", "The integral of the spin density's size, which is 0.56 μB per atom, changes by −3.66% when squeezed and by +3.64% when stretched, so d ln m/d ln V is 1.82.", "The remaining notes are on the crystal's structure and ground state.", "The magnetic order is undecided, since the lowest states are too close to rank with confidence.", "In its magnetic order, a distortion strains the crystal by up to 0.8%, which is averaged out in the structure that is given."]}, "run_times": {"this_property": ["r²SCAN relaxation in a fixed cell, 5 runs (10 atoms, 810 k-points, spin-polarised, 1 step): 21 to 24 s each on 16 vCPUs, summing to 1.9 min."]}}